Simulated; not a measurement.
{"formula": "Tb3CuGeSe7", "space_group": "P6_3", "property": "band gap under pressure", "method": {"name": "r²SCAN, from cells of slightly less and more volume with the shape and atoms relaxed, at 0 K", "program": "our DFT code", "known_error": "In our tests of r²SCAN on nine mostly stiff crystals without moments, the gap's dE/d ln V was on average 1.0 eV from the measured one and its dE/dP 7 meV per GPa, though a soft crystal's error per GPa can be many times that; none of those tests used our PAW files with 4f in the core."}, "notes": ["With 4f held in the core, the band edges are those of the other electrons, and the real crystal may have a 4f level between them.", "The remaining notes are on the crystal's structure and ground state.", "Tb is calculated as trivalent, with its 4f electrons held in the core, so their moment and levels are left out. Its PAW file is pslibrary's, regenerated with an added f projector that was set by agreement with VASP.", "r²SCAN puts Cu's and Ag's filled d levels too high, so such a compound's gap is typically 0.6 to 1.1 eV too narrow, and can close."], "caution": "Some of these results are doubtful; see the notes after them.", "structure": {"cell": {"a": 10.293, "c": 6.146}, "sites": [["Tb", "6c", 0.1385, 0.3569, 0], ["Cu", "2a", 0, 0, 0.4357], ["Ge", "2b", "1/3", "2/3", 0.5837], ["Se", "2b", "1/3", "2/3", 0.2032], ["Se", "6c", 0.0942, 0.5737, 0.7458], ["Se", "6c", 0.1042, 0.2609, 0.4549]], "relaxed_in": "r²SCAN", "starting_structure": "a calculated one from the Materials Project"}, "values": {"gap_slope_with_pressure_meV_per_GPa": 15.9, "gap_slope_with_log_volume_eV": -0.87, "least_direct_gap_slope_with_log_volume_eV": -0.97, "hydrostatic_bulk_modulus_GPa": 54.4}, "ground_state": {"method": "r²SCAN", "program": "our DFT code", "energy_above_hull_meV_per_atom": 0, "band_gap_eV": 1.5, "magnetic_order_without_4f_moments": "none"}, "notes_on_the_results": {"notes": ["With 2% less and more volume (steps of 0.02 in ln V), and the shape and atoms relaxed, the pressure changes by +1.17 and −1.01 GPa, which is a bulk modulus of 54.4 GPa. Each 1% of volume changes a by 0.15% and c by 0.70%.", "The r²SCAN gap changes by +15 meV when squeezed and by −20 meV when stretched, so dE/d ln V is −0.87 eV and dE/dP is 15.9 meV per GPa.", "The least direct gap changes by +17 meV when squeezed and by −22 meV when stretched, so its dE/d ln V is −0.97 eV and its dE/dP is 17.8 meV per GPa.", "A slope of under 1 eV in the volume is within the method's error, so even its sign is unsure."]}, "run_times": {"this_property": ["Our DFT code, r²SCAN relaxation in a fixed cell, 7 runs (24 atoms, 96 k-points): from 63 s (3 steps) to 3.1 min (5 steps) on 16 vCPUs (Intel Xeon), summing to 11 min.", "Our DFT code, r²SCAN single point with band energies, 3 runs (24 atoms, 36 k-points, bands at 34 k-points): 41 to 62 s each on 16 vCPUs (Intel Xeon), summing to 2.5 min.", "Together these used 3.6 vCPU-hours."]}}